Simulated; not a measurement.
{"material": "amorphous SiO₂/largely crystalline HfO₂ with an oxide layer of B, at 3.6×10¹⁴ cations/cm²", "family": "thinner and thicker dipole layers between amorphous silica and largely crystalline hafnia", "design": {"dopant": "B", "codopant": null, "share": 50, "cations": 4}, "added_cations_1e14_per_cm2": {"B": 3.63}, "method": "Learned potentials made this structure. NEP89 quenched the two films, and PET-MAD relaxed them, and then, with every mass set to 25 u, melted the middle of the stack at 5000 K, held it at 3200 K for 4.5 ps, cooled it to 1400 K in 9 ps and then to 100 K, and relaxed it. r²SCAN at 500 eV (PAW, Γ point, dipole correction) then relaxed it for up to 12 steps, towards 0.12 eV/Å. Atoms tagged 0 stayed where the potentials put them, and those tagged 2 moved as one body. The undoped stacks' and crystalline oxides' values were calculated beforehand in the DFT code, with the same PAW files. A threshold shift is the vacuum step of a blank, which is the same stack with a layer of HfO₂, less this stack's. The blank's layer has as many cations as this one. What HSE06 adds to the blank is taken from a blank with eight. No cell was tested for whether bonds still join the silica to the hafnia.", "check_against_measurements": "At this dose the method failed its check. With La, Al and Y, mean shifts from the blank were 0.165 V off, where predicting no shift gives 0.166, though the three came out in the measured order. From the stack with no layer, which wasn't the check's zero, they were 0.05 V off. The measured values were interpolated or scaled from other doses, and the other elements and quantities are unchecked at this one. No measured shift was compared for B.", "limits": "There is no silicon channel, gate metal or fixed charge, and the layer was put at the interface by hand. The potentials have no explicit long-range electrostatics. PET-MAD's energies favour large dipoles more than r²SCAN's do, so it probably exaggerates differences between layers. The slab's free faces can set its gap. The melt's height is fixed by an assumed volume for each oxide, which the added thickness mostly repeats.", "note": "This is one small glass. Its step scatters from glass to glass by 0.6 to 1.2 V, depending on the layer, so only the mean of many is a prediction. A state's shares are as the DFT code divides it among the atoms, and another division would give other shares.", "zero_of_the_shifts": "The blank only adds HfO₂ to HfO₂, which should shift nothing, yet its vacuum step lies 0.21 ± 0.05 V from that of the stack with no layer, for an unknown cause. So the zero of these shifts is unsure by about that much, and those from the blank were mostly more negative than the measured ones. This layer's mean shift is negative from the blank and positive from the stack with no layer, so the calculation doesn't show which way it moves a threshold.", "threshold_shift_of_all_cells_V": {"mean": -0.098, "standard_error": 0.08, "cells": 127, "mean_from_the_stack_with_no_layer": 0.111}, "r2SCAN": {"vacuum_step_hafnia_less_silica_eV": -0.574, "slab_gap_eV": 3.81, "highest_filled_state_shares": {"O": 0.95, "Si": 0.0, "Hf": 0.05, "B": 0.0}, "lowest_empty_state_shares": {"O": 0.45, "Si": 0.0, "Hf": 0.55, "B": 0.0}, "threshold_shift_V": -0.413, "largest_force_left_eV_per_angstrom": 0.116, "dopants": {"B": {"effective_coordination_number": 2.97, "oxygen_bond_angstrom": 1.374, "share_of_its_oxygens_on_Si": 0.5, "share_of_its_oxygens_on_Hf": 0.5}}, "Si_O_Si_bridges": 38, "oxygens_on_one_Si": 21, "O_O_bonds": 0}, "structure_from_the_learned_potentials": {"cell_angstrom": [10.5, 10.5, 28.0], "elements": "O O Si O O O O O O Si Si O Si Si Si O O O Si O O O Si O O O Si Si O O Si O O O Si O Si O O Si O O O O O Si O Si O Si Si O O Si Si Si O O O O O Si O O O O Si Si O O O O Hf Hf O Hf O O Hf O Hf O O Hf Hf O Hf O Hf O O O O O O Hf O O O O O Hf O Hf O O Hf Hf O O Hf O O O O O O O O O Hf O O O O Hf O O Hf Hf Hf O O Hf O Hf Hf O O O O O Hf O B O O B O O O B B O", "tags": "1000010001111101010001000001111010010001110111011001110010010001001010101112121211112221212222111111221111212121222121221211221211112222222211221111111111", "positions_angstrom": [[5.64, 4.556, 10.43], [2.27, 1.735, 8.631], [4.449, 5.534, 6.433], [8.019, 7.15, 5.441], [8.524, 3.012, 6.665], [0.396, 4.521, 10.775], [5.318, 6.712, 5.692], [0.569, 9.319, 8.881], [6.514, 10.289, 7.931], [2.788, 0.736, 9.798], [3.188, 6.712, 11.978], [5.898, 8.882, 10.098], [0.231, 0.764, 11.659], [6.532, 4.416, 17.802], [6.81, 8.898, 8.748], [10.379, 1.208, 19.001], [5.598, 1.404, 6.068], [8.364, 8.961, 9.424], [6.651, 0.181, 6.333], [6.735, 7.722, 7.639], [9.37, 0.597, 8.084], [4.632, 9.811, 12.602], [8.494, 4.187, 7.778], [1.124, 5.967, 8.556], [9.398, 8.479, 7.132], [2.342, 7.92, 7.41], [1.857, 1.486, 7.043], [9.665, 3.508, 10.43], [4.188, 1.26, 10.363], [5.518, 1.857, 12.144], [7.413, 8.586, 14.193], [7.057, 4.287, 8.478], [8.235, 3.91, 11.09], [2.818, 5.676, 6.339], [5.484, 4.293, 8.823], [0.667, 1.333, 13.135], [4.62, 2.615, 6.566], [8.17, 0.663, 5.896], [8.886, 5.684, 7.362], [5.51, 8.717, 11.704], [9.987, 3.047, 14.29], [7.608, 6.435, 11.248], [1.88, 10.378, 6.811], [4.692, 7.311, 11.765], [9.848, 9.911, 11.675], [0.952, 5.943, 10.173], [4.791, 5.529, 8.029], [3.205, 3.835, 13.141], [7.0, 8.796, 12.442], [1.972, 9.331, 8.045], [1.638, 6.504, 7.09], [10.419, 7.065, 10.739], [10.01, 1.996, 10.881], [6.99, 4.945, 11.37], [9.27, 1.555, 6.761], [6.573, 7.714, 6.019], [2.493, 6.15, 10.635], [0.367, 1.914, 6.484], [4.869, 4.063, 5.834], [6.194, 7.537, 14.536], [4.868, 2.918, 8.167], [9.285, 6.987, 6.479], [3.149, 9.836, 9.037], [6.683, 10.115, 14.611], [9.59, 3.572, 8.806], [6.321, 9.27, 5.546], [4.968, 7.66, 15.578], [9.541, 9.507, 8.388], [1.707, 0.482, 10.977], [3.066, 2.214, 6.246], [6.386, 4.624, 12.876], [0.346, 6.641, 6.088], [5.091, 7.237, 18.32], [8.464, 3.032, 15.588], [5.177, 8.799, 16.797], [3.21, 0.701, 21.022], [6.733, 2.678, 14.277], [8.459, 9.792, 20.543], [6.96, 9.958, 16.914], [6.708, 7.388, 22.556], [8.514, 1.669, 18.366], [5.032, 3.846, 17.511], [10.099, 6.436, 18.954], [5.032, 2.089, 18.392], [10.209, 5.948, 21.033], [3.205, 4.574, 22.507], [8.462, 3.284, 22.13], [3.174, 6.629, 18.737], [4.96, 8.535, 22.127], [6.447, 5.768, 18.753], [1.46, 7.064, 20.741], [4.958, 1.819, 20.736], [4.96, 7.067, 20.738], [3.207, 9.825, 22.49], [3.608, 8.077, 14.856], [8.96, 8.348, 18.846], [0.969, 9.287, 14.737], [2.258, 7.934, 12.467], [8.905, 7.928, 13.63], [8.173, 8.676, 15.757], [10.208, 7.387, 22.556], [3.209, 5.948, 21.033], [4.656, 1.175, 16.537], [10.24, 8.041, 15.56], [6.49, 0.664, 18.772], [0.778, 6.428, 16.036], [6.708, 5.951, 21.03], [1.289, 6.094, 17.914], [10.213, 2.134, 22.55], [3.509, 0.648, 14.595], [8.459, 8.538, 22.128], [4.896, 6.378, 16.546], [8.464, 4.543, 20.55], [1.463, 1.818, 20.731], [1.455, 9.79, 20.543], [7.037, 3.134, 18.708], [6.712, 9.83, 22.499], [7.056, 8.251, 18.355], [4.965, 9.791, 20.544], [10.214, 4.576, 22.508], [1.386, 2.255, 18.103], [3.209, 2.131, 22.556], [7.501, 4.535, 16.499], [3.244, 5.437, 12.994], [4.955, 4.54, 20.551], [4.959, 3.284, 22.132], [7.574, 1.435, 16.465], [6.71, 4.577, 22.501], [2.644, 9.332, 13.768], [5.421, 0.989, 13.908], [8.927, 8.042, 11.566], [10.392, 8.434, 17.461], [8.458, 7.067, 20.739], [10.211, 0.699, 21.023], [6.709, 2.137, 22.552], [1.46, 8.534, 22.128], [6.709, 0.702, 21.025], [3.212, 7.384, 22.559], [10.209, 9.828, 22.498], [8.461, 1.818, 20.737], [3.17, 1.603, 18.915], [8.671, 10.173, 17.933], [1.462, 3.283, 22.129], [1.46, 4.539, 20.548], [4.395, 2.086, 11.41], [3.428, 3.009, 11.747], [9.712, 2.732, 17.127], [5.919, 3.63, 13.667], [4.56, 3.416, 14.027], [1.522, 4.166, 17.846], [1.823, 3.336, 13.811], [3.402, 1.121, 15.945], [0.647, 2.587, 13.756], [2.207, 1.477, 16.436]]}, "structure_after_r2SCAN": {"cell_angstrom": [10.5, 10.5, 28.0], "elements": "O O Si O O O O O O Si Si O Si Si Si O O O Si O O O Si O O O Si Si O O Si O O O Si O Si O O Si O O O O O Si O Si O Si Si O O Si Si Si O O O O O Si O O O O Si Si O O O O Hf Hf O Hf O O Hf O Hf O O Hf Hf O Hf O Hf O O O O O O Hf O O O O O Hf O Hf O O Hf Hf O O Hf O O O O O O O O O Hf O O O O Hf O O Hf Hf Hf O O Hf O Hf Hf O O O O O Hf O B O O B O O O B B O", "tags": "1000010001111101010001000001111010010001110111011001110010010001001010101112121211112221212222111111221111212121222121221211221211112222222211221111111111", "positions_angstrom": [[5.678, 4.556, 10.425], [2.27, 1.735, 8.631], [4.449, 5.534, 6.433], [8.019, 7.15, 5.441], [8.524, 3.012, 6.665], [0.464, 4.485, 10.758], [5.318, 6.712, 5.692], [0.569, 9.319, 8.881], [6.514, 10.289, 7.931], [2.843, 0.748, 9.788], [3.334, 6.656, 11.917], [5.895, 8.87, 10.064], [0.304, 0.765, 11.637], [6.86, 4.425, 17.604], [6.81, 8.898, 8.748], [10.748, 1.198, 18.78], [5.598, 1.404, 6.068], [8.368, 8.958, 9.414], [6.651, 0.181, 6.333], [6.735, 7.722, 7.639], [9.37, 0.597, 8.084], [4.782, 9.748, 12.565], [8.494, 4.187, 7.778], [1.124, 5.967, 8.556], [9.398, 8.479, 7.132], [2.342, 7.92, 7.41], [1.857, 1.486, 7.043], [9.713, 3.492, 10.423], [4.26, 1.246, 10.329], [5.632, 1.8, 12.12], [7.615, 8.547, 14.069], [7.057, 4.287, 8.478], [8.285, 3.884, 11.084], [2.818, 5.676, 6.339], [5.484, 4.293, 8.823], [0.733, 1.356, 13.099], [4.62, 2.615, 6.566], [8.17, 0.663, 5.896], [8.886, 5.684, 7.362], [5.629, 8.66, 11.677], [10.144, 3.209, 14.068], [7.7, 6.422, 11.117], [1.88, 10.378, 6.811], [4.85, 7.229, 11.716], [9.932, 9.909, 11.612], [1.052, 5.894, 10.174], [4.791, 5.529, 8.029], [3.371, 3.817, 13.123], [7.152, 8.767, 12.329], [1.972, 9.331, 8.045], [1.638, 6.504, 7.09], [10.557, 7.042, 10.733], [10.076, 1.978, 10.838], [7.059, 4.953, 11.321], [9.27, 1.555, 6.761], [6.573, 7.714, 6.019], [2.609, 6.061, 10.596], [0.367, 1.914, 6.484], [4.869, 4.063, 5.834], [6.374, 7.529, 14.388], [4.868, 2.918, 8.167], [9.285, 6.987, 6.479], [3.149, 9.836, 9.037], [6.947, 10.091, 14.483], [9.59, 3.572, 8.806], [6.321, 9.27, 5.546], [5.188, 7.666, 15.47], [9.541, 9.507, 8.388], [1.794, 0.488, 10.988], [3.066, 2.214, 6.246], [6.494, 4.675, 12.845], [0.346, 6.641, 6.088], [5.418, 7.242, 18.185], [8.717, 3.064, 15.432], [5.479, 8.808, 16.668], [3.586, 0.627, 20.797], [6.917, 2.715, 14.201], [8.836, 9.719, 20.318], [7.302, 9.928, 16.761], [7.085, 7.314, 22.332], [8.885, 1.644, 18.152], [5.366, 3.843, 17.312], [10.458, 6.37, 18.738], [5.399, 2.082, 18.166], [10.586, 5.875, 20.808], [3.582, 4.501, 22.282], [8.839, 3.21, 21.905], [3.508, 6.627, 18.556], [5.337, 8.462, 21.903], [6.789, 5.754, 18.568], [1.837, 6.991, 20.516], [5.335, 1.746, 20.512], [5.336, 6.993, 20.514], [3.584, 9.751, 22.265], [3.794, 8.097, 14.819], [9.304, 8.287, 18.638], [1.147, 9.293, 14.552], [2.432, 7.9, 12.383], [9.079, 7.868, 13.479], [8.416, 8.588, 15.612], [10.584, 7.313, 22.331], [3.586, 5.874, 20.809], [4.948, 1.234, 16.252], [10.489, 7.971, 15.334], [6.846, 0.64, 18.559], [1.071, 6.381, 15.74], [7.085, 5.877, 20.806], [1.619, 6.147, 17.635], [10.59, 2.061, 22.325], [3.672, 0.657, 14.441], [8.836, 8.465, 21.903], [5.164, 6.377, 16.422], [8.841, 4.469, 20.326], [1.84, 1.745, 20.506], [1.832, 9.717, 20.318], [7.39, 3.12, 18.464], [7.088, 9.757, 22.275], [7.396, 8.223, 18.194], [5.342, 9.718, 20.319], [10.591, 4.503, 22.283], [1.758, 2.321, 18.01], [3.586, 2.057, 22.332], [7.798, 4.605, 16.291], [3.382, 5.414, 12.963], [5.332, 4.467, 20.326], [5.336, 3.21, 21.907], [7.906, 1.395, 16.268], [7.087, 4.504, 22.277], [2.863, 9.316, 13.654], [5.643, 1.002, 13.913], [9.037, 8.027, 11.453], [10.736, 8.325, 17.234], [8.835, 6.994, 20.514], [10.588, 0.626, 20.799], [7.086, 2.064, 22.328], [1.836, 8.461, 21.903], [7.086, 0.628, 20.8], [3.589, 7.311, 22.334], [10.586, 9.755, 22.274], [8.838, 1.745, 20.512], [3.555, 1.612, 18.719], [9.047, 10.126, 17.73], [1.839, 3.21, 21.904], [1.836, 4.466, 20.323], [4.513, 2.047, 11.393], [3.581, 3.004, 11.723], [9.991, 2.784, 16.94], [6.076, 3.666, 13.64], [4.73, 3.425, 14.004], [1.858, 4.222, 17.624], [2.009, 3.284, 13.787], [3.632, 1.16, 15.766], [0.795, 2.63, 13.651], [2.482, 1.519, 16.329]]}, "run_times": ["melt and quench of 2 cells with the learned potential PET-MAD, 64 runs (154 atoms): 2,157 to 5,452 s each on 4 vCPUs (AMD EPYC, Intel Xeon).", "r²SCAN relaxation, 128 runs (154 atoms): 102 to 802 s each on 16 vCPUs (AMD EPYC, Intel Xeon).", "HSE06 single point, 4 runs (154 atoms): 323 to 417 s each on 16 vCPUs (AMD EPYC)."]}